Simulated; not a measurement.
{"formula": "BaAg2Au", "space_group": "R3m", "property": "Bader charges", "method": {"name": "r²SCAN, with Bader's analysis of the density", "program": "our DFT code", "known_error": "In our tests on over 100 crystals, our DFT code's and VASP's mean charges of an element differed by 0.01 e in the median, and by about 0.3 e at most, in perchlorates, where our DFT code's match a calculation with all the electrons."}, "notes": ["Sites are numbered by element in the order of the structure's list, and are given only where an element's atoms differ by 0.05 e or more.", "A Bader charge is not an oxidation state: in a salt it's usually smaller, and in an alloy it also counts how the atoms share the space.", "Our own script averages the atoms' charges, and gives any maximum of the density on a bond between two like atoms of a non-metal or metalloid to those atoms.", "Electrons between the atoms, as in an electride, count as an atom's unless the density has a maximum there.", "The values leave out spin–orbit coupling."], "values": {"mean_charges_e": {"Ba": 1.33, "Ag": -0.26, "Au": -0.81}, "charges_of_unlike_sites_e": {"Ag1": -0.36, "Ag2": -0.16}, "mean_basin_volumes_Å3": {"Ba": 29.0, "Ag": 24.6, "Au": 29.3}}, "structure": {"cell": {"a": 4.753, "c": 16.477}, "sites": [["Ba", "3a", 0, 0, 0], ["Ag", "3a", 0, 0, 0.1998], ["Ag", "3a", 0, 0, 0.5013], ["Au", "3a", 0, 0, 0.7955]], "relaxed_in": "r²SCAN", "starting_structure": "a calculated one from the Alexandria database"}, "ground_state": {"method": "r²SCAN", "program": "our DFT code", "energy_above_hull_meV_per_atom": 51, "magnetic_order": "none"}, "run_times": {"this_property": ["Our DFT code, r²SCAN single point with Bader charges (4 atoms, 1,960 k-points): 30 s on 4 vCPUs (AMD EPYC)."]}}